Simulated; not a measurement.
{"formula": "BaMn2F6", "space_group": "P-31m", "property": "magnetic ground state among collinear orders", "method": {"name": "r²SCAN+U (U = 1.7 eV on Mn)", "program": "dft", "known_error": "On oxides and halides with a U in our tests, it told rightly whether a magnet has a net moment or is an antiferromagnet in 158 of 184, missed measured ordered moments by 0.3 μB on average, and gave an order to 10 of 11 that really have none. Its competing phases and elements may have used one too. Put on one zero, their energies agreed within 0.13 meV per atom in nine of ten, but about one magnetic run in fifty ended in another state."}, "notes": ["The moments are spins alone, and a site's is that within a sphere whose radius is about 0.4 of its atom's shortest bond.", "In our tests on five chlorides and bromides, the gap in r²SCAN with a U was up to 1.5 eV too narrow. We have tested no fluoride, whose gap may be several eV too narrow."], "caution": "Some of these results are doubtful; see the notes after them.", "values": {"magnetic_order": "ferromagnetic", "kind_of_order_is_decided_in_this_method": false, "net_moment_μB_per_formula_unit": 10.0, "magnetisation_T": 0.77, "site_moments_μB": {"Mn": 4.27, "F": 0.06}, "list_of_orders": [{"order": "parallel spins", "energy_meV_per_magnetic_atom": 0}, {"order": "spins opposed in none of the Mn–Mn pairs at 3.23 Å, all at 5.54 Å and none at 6.47 Å", "energy_meV_per_magnetic_atom": 0.0}, {"order": "spins opposed in 1/3 of the Mn–Mn pairs at 3.23 Å, none at 5.54 Å and all at 6.47 Å", "energy_meV_per_magnetic_atom": 1.8}, {"order": "spins opposed in 1/3 of the Mn–Mn pairs at 3.23 Å, all at 5.54 Å and 2/3 at 6.47 Å", "energy_meV_per_magnetic_atom": 1.8}, {"order": "spins opposed in all of the Mn–Mn pairs at 3.23 Å, all at 5.54 Å and all at 6.47 Å", "energy_meV_per_magnetic_atom": 5.2}]}, "structure": {"cell": {"a": 5.602, "c": 5.535}, "sites": [["Ba", "1a", 0, 0, 0], ["Mn", "2d", "1/3", "2/3", 0.5], ["F", "6k", 0.3701, 0, 0.2901]], "relaxed_in": "r²SCAN+U (U = 1.7 eV on Mn)", "starting_structure": "a calculated one from the Alexandria database"}, "ground_state": {"method": "r²SCAN+U", "program": "dft", "energy_above_hull_meV_per_atom": 26}, "notes_on_the_results": {"notes": ["By their coarse meshes of k-points, the list's energies can be several meV off.", "The magnetic order is undecided, since the lowest states are too close to rank with confidence. One of them has opposed spins and no net moment, and the values are for another.", "This is the lowest state found from nine collinear starts. The list's distances and energies, per Mn, are from rougher runs with fewer k-points, on the structure relaxed from parallel spins. With the full k-points, and relaxed only where that promised a gain, the best other state lies within 0.1 meV per Mn of it. The gap depends on the order: in r²SCAN+U and on the same k-points, another state, with opposed spins and no net moment, has a gap that is 0.25 eV wider. In the rougher runs, an opposed order at +1.8 meV per Mn has a gap in r²SCAN+U that is 0.35 eV wider than parallel spins'. The list leaves out further states, from +1.8 up."]}}